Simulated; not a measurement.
{"formula": "FrRbAg2F5", "space_group": "P4/mmm", "property": "relaxed structure and formation energy", "method": {"name": "r²SCAN", "program": "dft", "known_error": "On oxides and halides in our tests, it missed measured formation enthalpies by 0.07 eV per atom and volumes by 1% on average."}, "notes": ["A learned potential took the relaxation's first steps, and DFT finished it. No distortion of lower symmetry was looked for, except any that an order of spins or orbitals brings, so the crystal may be unstable against one.", "The values with spin–orbit coupling rest on a further run, with no atom moved and the spins started along c. All the others leave it out.", "The hull is built from a list of measured and predicted phases of these elements, in the same method. Most of those were relaxed by a learned potential and then loosely by DFT, which in a few left the potential's cell as it was.", "The states at the Fermi level are averaged over about 0.1 eV.", "A label such as F1 counts that element's sites, in the structure's order.", "The formation energy is relative to bcc Fr (a calculated form, as the solid has never been made), bcc Rb, fcc Ag and F₂ molecules.", "Our list of phases has no other structure of this formula, so none was compared.", "Nearly all the compounds of Fr from which the hull is built are copies of like elements' compounds, so a missing competing phase is likelier than usual.", "Francium has no stable isotope, so this crystal is radioactive.", "Without a U, r²SCAN can turn an insulating oxide or halide with moments into a metal.", "r²SCAN can give a metal moments that are too large, or that the real one lacks, and can choose the wrong order."], "caution": "Some of these results are doubtful; see the notes after them.", "values": {"formation_energy_eV_per_atom": -2.038, "energy_above_hull_meV_per_atom": 4, "band_gap_eV": 0.0, "states_at_fermi_level_per_eV_per_atom": 0.22, "unenhanced_sommerfeld_coefficient_mJ_per_K2_per_mol_of_atoms": 0.51, "density_g_per_cm3": 6.09, "volume_Å3_per_atom": 18.75, "magnetic_order": "ferromagnetic", "kind_of_order_is_decided_in_this_method": false, "net_moment_μB_per_formula_unit": 0.23, "formation_energy_with_spin_orbit_eV_per_atom": -2.039, "band_gap_with_spin_orbit_eV": 0.0, "dimensions_of_bonding": 3, "is_polar": false, "nearest_neighbours_Å": {"Ag–F": 2.21, "Rb–F": 2.84, "Fr–F": 3.11}, "neighbours": {"Fr": "12 F (4 at 3.11 and 8 at 3.38 Å) [FrF₁₂ cuboctahedron]", "Rb": "8 F at 2.84 Å [RbF₈ cube]", "Ag": "5 F (4 at 2.21 and 1 at 2.37 Å) [AgF₅ square pyramid]", "F1": "2 Ag at 2.37 Å (180° apart) and 4 Fr at 3.11 Å", "F2": "2 Ag at 2.21 Å (170° apart), 2 Rb at 2.84 Å and 2 Fr at 3.38 Å"}, "shortest_distances_of_other_pairs_Å": {"Rb–Ag": 3.69, "Fr–Ag": 3.91, "Ag–Ag": 3.97}, "lowest_mixture_of_other_formulas": [{"formula": "RbAgF3", "space_group": "I4/mcm", "share_of_atoms": 0.463, "formation_energy_eV_per_atom": -2.067, "structure_is_from": "the Materials Project"}, {"formula": "Fr2AgF4", "space_group": "Cmce", "share_of_atoms": 0.389, "formation_energy_eV_per_atom": -2.274, "structure_is_by_analogy": true}, {"formula": "Ag2F", "space_group": "P-3m1", "share_of_atoms": 0.111, "formation_energy_eV_per_atom": -0.847, "structure_is_from": "the Materials Project"}, {"formula": "RbF", "space_group": "Fm-3m", "share_of_atoms": 0.037, "formation_energy_eV_per_atom": -2.87, "structure_is_from": "the Materials Project"}], "energy_above_that_mixture_meV_per_atom": 4}, "structure": {"cell": {"a": 4.403, "c": 8.702}, "sites": [["Fr", "1a", 0, 0, 0], ["Rb", "1b", 0, 0, 0.5], ["Ag", "2h", 0.5, 0.5, 0.2721], ["F", "1c", 0.5, 0.5, 0], ["F", "4i", 0, 0.5, 0.2941]], "relaxed_in": "r²SCAN", "before_relaxation": {"source": "a guess, made by putting other elements into another crystal's structure, with its cell estimated from like compounds, by learned potentials and a fit to DFT's volumes", "space_group": "P4/mmm", "cell": {"a": 4.413, "c": 8.895}, "sites": [["Fr", "1a", 0, 0, 0], ["Rb", "1b", 0, 0, 0.5], ["Ag", "2h", 0.5, 0.5, 0.2699], ["F", "1c", 0.5, 0.5, 0], ["F", "4i", 0, 0.5, 0.2918]]}}, "notes_on_the_results": {"notes": ["Through its 5 F, Ag shares corners with 5 Ag (Ag–F–Ag 170 to 180°). That count leaves out Fr and Rb.", "The relaxed crystal is itself among the listed phases, one built by analogy with a form of CsRbAg₂F₅.", "The magnetic order is undecided, since the lowest states are too close to rank with confidence.", "Its electrons could fill whole bands, but these overlap the next by at least 1.76 eV.", "Its states at the Fermi level have no value with spin–orbit coupling, since the ground state and the further runs with it and without it don't all have the same net moment, which may or may not be the coupling's doing."]}, "run_times": {"relaxation_and_ground_state": ["The learned potential PET-MAD, first guess at the structure, which DFT may not use (9 atoms): 16 s on 4 vCPUs (AMD EPYC).", "r²SCAN single point, 11 runs: from 11 s (9 atoms, 100 k-points, light settings) to 93 s (9 atoms, 512 k-points, spin-polarised) on 4 vCPUs (Intel Xeon), summing to 8.5 min.", "r²SCAN relaxation (9 atoms, 216 k-points, spin-polarised, 5 steps): 37 s on 16 vCPUs (Intel Xeon).", "r²SCAN single point with band energies (9 atoms, 512 k-points, bands at 144 k-points, spin-polarised): 40 s on 16 vCPUs (Intel Xeon).", "r²SCAN single point with density of states (9 atoms, 128 k-points, 1,024-point k-mesh for the density of states, spin-polarised): 22 s on 16 vCPUs (Intel Xeon).", "r²SCAN+SOC single point with density of states (9 atoms, 128 k-points, 1,024-point k-mesh for the density of states): 95 s on 16 vCPUs (Intel Xeon).", "Together these used 87 vCPU-minutes."]}}